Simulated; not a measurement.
{"formula": "FrZnAmTe3", "space_group": "Cmcm", "property": "relaxed structure and formation energy", "method": {"name": "r²SCAN+rVV10", "program": "dft", "known_error": "On compounds of Pa to Cm in our tests, with or without rVV10, it missed over 50 measured formation enthalpies by 0.07 to 0.08 eV per atom and 147 volumes by 2.2% on average."}, "notes": ["DFT took every step of the relaxation. No distortion of lower symmetry was looked for, except any that an order of spins or orbitals brings, so the crystal may be unstable against one.", "The values with spin–orbit coupling rest on a further run, with no atom moved and the spins started along c. All the others leave it out. With Pa to Cm we haven't tested the coupling's effect on the formation energy against measurement, and it can differ much between functionals and between programs.", "The hull is built from a list of measured and predicted phases of these elements, in the same method. Most of those were relaxed by a learned potential and then loosely by DFT, which in a few left the potential's cell as it was.", "The density takes Am's mass number as 243.", "The states at the Fermi level are averaged over about 0.1 eV.", "A label such as Te1 counts that element's sites, in the structure's order.", "Our list of phases has no other structure of this formula, so none was compared.", "Nearly all the compounds of Am and Fr from which the hull is built are copies of like elements' compounds, so a missing competing phase is likelier than usual.", "A partly filled 5f shell has several states in r²SCAN, and a calculation can end in one that is up to 0.1 eV per atom above the lowest, with another gap and another ranking of the magnetic orders. In our tests, r²SCAN's volumes for metals with moments on americium ran from 4 to 15% too large. In our tests against measurement, r²SCAN bound trivalent americium too weakly, by about 0.8 eV for each Am atom, and tetravalent by 0.4. So it can make americium divalent where it really isn't.", "The moments on americium are the spins alone, without the orbital moment. In trivalent americium, the usual kind, the orbital moment cancels the spin, so americium may really have no moment.", "Francium and americium have no stable isotopes, so this crystal is radioactive.", "DFT can miss strong correlation in the 5f bands of americium, so the real states at the Fermi level may be quite different.", "r²SCAN+rVV10 can give a metal moments that are too large, or that the real one lacks, and can choose the wrong order."], "caution": "Some of these results are doubtful; see the notes after them.", "values": {"formation_energy_eV_per_atom": -1.136, "energy_above_hull_meV_per_atom": 2, "band_gap_eV": 0.0, "states_at_fermi_level_per_eV_per_atom": 0.41, "unenhanced_sommerfeld_coefficient_mJ_per_K2_per_mol_of_atoms": 0.96, "density_g_per_cm3": 6.76, "volume_Å3_per_atom": 37.44, "magnetic_order": "antiferromagnetic", "kind_of_order_is_decided_in_this_method": false, "net_moment_μB_per_formula_unit": 0.0, "formation_energy_with_spin_orbit_eV_per_atom": -1.146, "band_gap_with_spin_orbit_eV": 0.0, "states_at_fermi_level_with_spin_orbit_per_eV_per_atom": 0.51, "dimensions_of_bonding": 3, "is_polar": false, "nearest_neighbours_Å": {"Zn–Te": 2.64, "Am–Te": 3.12, "Fr–Te": 3.86}, "neighbours": {"Fr": "8 Te (2 at 3.86, 4 at 3.92 and 2 at 4.22 Å)", "Zn": "4 Te (2 at 2.64 and 2 at 2.75 Å) [ZnTe₄ tetrahedron, angles 108 to 117°]", "Am": "6 Te (2 at 3.12 and 4 at 3.13 Å) [AmTe₆ octahedron]", "Te1": "2 Zn at 2.75 Å (108° apart), 2 Am at 3.12 Å and 2 Fr at 3.86 Å", "Te2": "1 Zn at 2.64 Å, 2 Am at 3.13 Å and 3 Fr (2 at 3.92 and 1 at 4.22 Å)"}, "shortest_distances_of_other_pairs_Å": {"Zn–Am": 3.78}, "lowest_mixture_of_other_formulas": [{"formula": "Fr2Zn3Te4", "space_group": "Ibam", "share_of_atoms": 0.5, "formation_energy_eV_per_atom": -0.833, "structure_is_by_analogy": true}, {"formula": "FrAm2Te3", "space_group": "P6_3/mmc", "share_of_atoms": 0.333, "formation_energy_eV_per_atom": -1.538, "structure_is_by_analogy": true}, {"formula": "AmTe2", "space_group": "P4/nmm", "share_of_atoms": 0.167, "formation_energy_eV_per_atom": -1.253, "structure_is_by_analogy": true}], "energy_above_that_mixture_meV_per_atom": 2}, "structure": {"cell": {"a": 4.454, "b": 16.916, "c": 11.926}, "sites": [["Fr", "4c", 0, 0.259, 0.25], ["Zn", "4c", 0, 0.5407, 0.25], ["Am", "4a", 0, 0, 0], ["Te", "4c", 0, 0.9456, 0.25], ["Te", "8f", 0, 0.3772, 0.5614]], "relaxed_in": "r²SCAN+rVV10", "before_relaxation": {"source": "a guess, made by putting other elements into another crystal's structure, with its cell estimated from like compounds, by learned potentials and a fit to DFT's volumes", "space_group": "Cmcm", "cell": {"a": 4.501, "b": 17.39, "c": 12.081}, "sites": [["Fr", "4c", 0, 0.2598, 0.25], ["Zn", "4c", 0, 0.5364, 0.25], ["Am", "4a", 0, 0, 0], ["Te", "4c", 0, 0.9418, 0.25], ["Te", "8f", 0, 0.3784, 0.567]]}}, "notes_on_the_results": {"notes": ["Through its 4 Te, Zn shares edges with 4 Am, and corners with 2 Zn (Zn–Te–Zn 108°). Through its 6 Te, Am shares edges with 4 Zn and 2 Am, and corners with 2 Am (Am–Te–Am 146°). That count leaves out Fr.", "The formation energy is relative to bcc Fr (a calculated form, as the solid has never been made), hcp Zn, double hcp Am (antiferromagnetic in r²SCAN+rVV10, unlike the real metal) and trigonal Te.", "The relaxed crystal is itself among the listed phases, one built by analogy with a form of CsSmZnTe₃.", "The magnetic order is undecided, since the lowest states are too close to rank with confidence."]}, "run_times": {"relaxation_and_ground_state": ["r²SCAN+rVV10 single point (12 atoms, 24 k-points, spin-polarised): 2.8 min on 4 vCPUs (Intel Xeon).", "r²SCAN+rVV10 single point, 9 runs (spin-polarised, light settings): from 53 s (12 atoms, 96 k-points) to 15 min (24 atoms, 48 k-points) on 16 vCPUs (Intel Xeon), summing to 36 min.", "r²SCAN+rVV10 relaxation, 3 runs (spin-polarised): from 3.4 min (12 atoms, 240 k-points, 2 steps) to 15 min (12 atoms, 96 k-points, 11 steps) on 16 vCPUs (Intel Xeon), summing to 27 min.", "r²SCAN+rVV10 single point with band energies (24 atoms, 120 k-points, bands at 74 k-points, spin-polarised): 15 min on 16 vCPUs (Intel Xeon).", "r²SCAN+rVV10 single point with density of states (24 atoms, 24 k-points, 192-point k-mesh for the density of states, spin-polarised): 5.4 min on 16 vCPUs (Intel Xeon).", "r²SCAN+rVV10+SOC single point with density of states (24 atoms, 24 k-points, 192-point k-mesh for the density of states): 41 min on 16 vCPUs (Intel Xeon).", "Together these used 33 vCPU-hours."]}}